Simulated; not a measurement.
{"formula": "Mg2Ag2Au5", "space_group": "P-1", "property": "Mössbauer parameters", "of": {"nucleus": "197Au"}, "method": {"name": "r²SCAN", "program": "dft", "known_error": "Those of linear gold(I) were 11 to 38% too small, and those of square-planar gold(III) up to 1.9 mm/s off, most of all where the measured one is near zero."}, "notes": ["Spin–orbit coupling is left out, which can move the gradients at and beside Au. In our tests it moved some heavy elements' by next to nothing, and Bi's in Bi₂Se₃ by over half.", "Where the asymmetry is near 1, the signs and Vzz's axis say little."], "structure": {"cell": {"a": 4.996, "b": 5.064, "c": 6.528, "alpha": 74.79, "beta": 82.95, "gamma": 80.38}, "sites": [["Mg", "2i", 0.1269, 0.5558, 0.7682], ["Ag", "2i", 0.2274, 0.1065, 0.5567], ["Au", "1a", 0, 0, 0], ["Au", "2i", 0.3209, 0.6634, 0.338], ["Au", "2i", 0.424, 0.2317, 0.1098]], "relaxed_in": "r²SCAN", "starting_structure": "a calculated one from the Alexandria database"}, "values": {"sites": {"Au1": {"isomer_shift_mm_per_s": null, "quadrupole_splitting_mm_per_s": 1.5, "Vzz_1e21_V_per_m2": 12.4, "asymmetry": 0.94, "Vzz_axis": "at 68° to its shortest bond (to Au)"}, "Au2": {"isomer_shift_mm_per_s": null, "quadrupole_splitting_mm_per_s": 1.05, "Vzz_1e21_V_per_m2": 9.15, "asymmetry": 0.72, "Vzz_axis": "at 45° to its shortest bond (to Mg)"}, "Au3": {"isomer_shift_mm_per_s": null, "quadrupole_splitting_mm_per_s": -0.89, "Vzz_1e21_V_per_m2": -7.58, "asymmetry": 0.81, "Vzz_axis": "at 84° to its shortest bond (to Mg)"}}}, "ground_state": {"method": "r²SCAN", "program": "dft", "energy_above_hull_meV_per_atom": 44, "magnetic_order": "none"}, "notes_on_the_results": {"notes": ["The parameters are for atoms at rest. Velocities are for the γ ray of 77.3 keV. The splitting has the sign of eQVzz, for the ground level's tabulated quadrupole moment Q of +547 mb (Stone, IAEA, INDC(NDS)-0833, 2021). A site's number counts its element's sites in the structure's order.", "At Au1 the isomer shift comes out as +1.74 mm/s.", "At Au2 the isomer shift comes out as +1.55 mm/s.", "At Au3 the isomer shift comes out as +1.29 mm/s.", "By Löwdin's projections in the DFT code, Au1's d orbitals hold 9.79 electrons, and dxy + dx²−y² − (dxz + dyz)/2 − dz² is −0.01, with z along the axis of Vzz; Au2's d orbitals hold 9.80 electrons, and dxy + dx²−y² − (dxz + dyz)/2 − dz² is −0.01, with z along the axis of Vzz; Au3's d orbitals hold 9.80 electrons, and dxy + dx²−y² − (dxz + dyz)/2 − dz² is +0.01, with z along the axis of Vzz. These counts move charge from anions to cations, so they compare only between sites with like neighbours, and to about 0.03 electron. A positive imbalance makes Vzz more positive, but uneven p orbitals, which aren't counted, often outweigh it.", "The isomer shift is against a source in Pt, from the density at the nucleus by a straight line that is fitted to the measured shifts of 12 sites. It misses those by nearly a fifth of their range, so the shift isn't given as a value."]}, "run_times": {"this_property": ["r²SCAN single point with electric field gradients (9 atoms, 2,688 k-points): 2.5 min on 16 vCPUs (Intel Xeon).", "r²SCAN single point with electric field gradients on a coarser k-mesh as a check (9 atoms, 1,352 k-points): 71 s on 16 vCPUs (Intel Xeon).", "r²SCAN single point (9 atoms, 600 k-points): 33 s on 16 vCPUs (AMD EPYC).", "Together these used 67 vCPU-minutes."]}}